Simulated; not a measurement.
{"formula": "VAsO2Br", "space_group": "P2_1/m", "property": "refractive index and optical absorption", "method": {"name": "r²SCAN+U by independent particles, moved to HSE06's gap, without excitons, local fields, phonons or spin–orbit coupling", "program": "dft", "known_error": "We have no test on magnets, and in our tests on 54 other crystals with direct gaps over 1.2 eV, it missed the refractive index measured below the gap by 3% on average."}, "notes": ["In a magnet one shift for all transitions is crude, and those within an ion's own shell, which colour many such crystals, are missing.", "The onsets share the error of HSE06's gap. In our tests on seven magnetic oxides of Ti or V, HSE06's gap was 0.9 to 2.2 eV wider than the measured one.", "The remaining notes are on the crystal's structure and ground state.", "In our tests on oxides, the gap in r²SCAN with a U missed measured ones by 0.5 eV on average, and was about as often too wide as too narrow.", "r²SCAN+U can choose the wrong magnetic order, or give one to a crystal that really has none."], "structure": {"cell": {"a": 6.218, "b": 3.791, "c": 7.213, "beta": 104.9}, "sites": [["V", "2e", 0.1977, 0.25, 0.4738], ["As", "2e", 0.138, 0.25, 0.9045], ["O", "2e", 0.9538, 0.25, 0.0721], ["O", "2e", 0.9689, 0.25, 0.6555], ["Br", "2e", 0.5446, 0.25, 0.3085]], "relaxed_in": "r²SCAN+U (U = 1 eV on V)", "starting_structure": "a calculated one from the Open Quantum Materials Database"}, "values": {"refractive_index_at_long_wavelengths": 2.09, "electronic_permittivity": 4.36, "refractive_index_at_589_nm": 2.14, "refractive_index_at_589_nm_by_polarisation": {"nearly perpendicular to the bc plane": 2.08, "at 8° from c": 2.16, "along b": 2.19}, "birefringence_at_long_wavelengths": 0.103, "birefringence_at_589_nm": 0.109, "abbe_number": 27, "onset_of_direct_absorption_at_1_per_μm_eV": 3.92, "onset_above_band_gap_eV": 0.28, "onset_of_direct_absorption_at_10_per_μm_eV": 5.25, "direct_absorption_at_589_nm_per_μm": 0, "efficiency_of_an_ideal_solar_cell_0.5_μm_thick_by_direct_absorption_percent": 0.2}, "ground_state": {"method": "r²SCAN+U", "program": "dft", "energy_above_hull_meV_per_atom": 241, "magnetic_order": "antiferromagnetic"}, "notes_on_the_results": {"notes": ["Every transition is moved up by 0.91 eV, which makes the least direct gap 3.66 eV, as in HSE06. The band gap in HSE06 is 3.63 eV, and without phonons nothing is absorbed between the two.", "The transition across r²SCAN+U's least direct gap is weak: its Kane energy 2|p|²/m is 0.04 eV, as a mean over polarisations. The first transition at that point whose mean Kane energy is 1 eV or more lies 1.57 eV higher.", "The polarisations' onsets lie close together: their spread, from where one reaches 1 per μm to where all do, is 0.06 eV.", "Up to 11 eV, the mean ε₂, smoothed by 0.1 eV, has a peak of 7.2 at 8.4 eV."]}, "run_times": {"this_property": ["HSE06 single point with band energies (20 atoms, 30 k-points, bands at 7 k-points, spin-polarised): 62 s on 16 vCPUs (Intel Xeon).", "r²SCAN+U single point with independent-particle optics (20 atoms, 120 k-points, 60-point k-mesh for the optics, 181 bands, k·p interpolation between the k-points, spin-polarised): 38 s on 16 vCPUs (AMD EPYC).", "r²SCAN+U single point with independent-particle optics (20 atoms, 120 k-points, 1 k-point for the optics, 54 empty bands, spin-polarised): 40 s on 16 vCPUs (Intel Xeon).", "Together these used 37 vCPU-minutes."]}}